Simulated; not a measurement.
{"formula": "Tl2PaSb2Se6", "space_group": "C2/m", "property": "relaxed structure and formation energy", "method": {"name": "r²SCAN+rVV10", "program": "dft", "known_error": "On compounds of Pa to Cm in our tests, with or without rVV10, it missed over 50 measured formation enthalpies by 0.07 to 0.08 eV per atom and 147 volumes by 2.2% on average. Its competing phases and elements may have used any of our builds. Put on one zero, their energies agreed within 0.13 meV per atom in nine of ten, but about one magnetic run in fifty ended in another state."}, "notes": ["A learned potential took the relaxation's first steps, and DFT finished it. No distortion of lower symmetry was looked for, except any that an order of spins or orbitals brings, so the crystal may be unstable against one.", "The values with spin–orbit coupling rest on a further run, with no atom moved and the spins started along c. All the others leave it out. With Pa to Cm we haven't tested the coupling's effect on the formation energy against measurement, and it can differ much between functionals and between programs.", "The hull is built from a list of measured and predicted phases of these elements, in the same method. Most of those were relaxed by a learned potential and then loosely by DFT, which in a few left the potential's cell as it was.", "In our tests the cohesive energies of Th to Cm missed by up to 1 eV per atom.", "Without spin–orbit coupling, which lowers free atoms of Tl, Pb, Bi and Po, the cohesive energy is too high.", "A label such as Se1 counts that element's sites, in the structure's order.", "Our list of phases has no other structure of this formula, so none was compared.", "Few compounds of Pa have been made, so a missing competing phase is likelier than usual.", "A partly filled 5f shell has several states in r²SCAN, and a calculation can end in one that is up to 0.1 eV per atom above the lowest, with another gap and another ranking of the magnetic orders.", "The moments on protactinium are the spins alone, without the orbital moment, which opposes the spin and is usually as large or larger. The real moments on protactinium, and their order, may be quite different, or they may vanish.", "Protactinium has no stable isotope, so this crystal is radioactive.", "Its gap is called direct or indirect in the zone of the magnetic cell, which is twice as large as the crystal's primitive cell and folds its bands. r²SCAN puts the filled 5f levels of protactinium too high and the empty ones too low, so the real gap may be much wider than r²SCAN's.", "Its band edges weren't searched for again with spin–orbit coupling, so its gap with that may be too wide. Its two gaps alone don't show whether spin–orbit coupling has inverted the bands.", "With spin–orbit coupling a gap in r²SCAN+rVV10 is usually too narrow, unless the bands are inverted, so it needn't be nearer the real one than the gap without.", "r²SCAN+rVV10 can choose the wrong magnetic order, or give one to a crystal that really has none."], "values": {"formation_energy_eV_per_atom": -0.7, "energy_above_hull_meV_per_atom": 45, "cohesive_energy_eV_per_atom": 3.73, "band_gap_eV": 0.54, "gap_is_direct": true, "least_direct_gap_eV": 0.54, "density_g_per_cm3": 6.61, "volume_Å3_per_atom": 30.99, "magnetic_order": "antiferromagnetic", "kind_of_order_is_decided_in_this_method": true, "net_moment_μB_per_formula_unit": 0.0, "formation_energy_with_spin_orbit_eV_per_atom": -0.668, "band_gap_with_spin_orbit_eV": 0.27, "dimensions_of_bonding": 3, "is_polar": false, "nearest_neighbours_Å": {"Pa–Se": 2.87, "Sb–Se": 2.87, "Tl–Se": 3.24}, "neighbours": {"Tl": "6 Se (2 at 3.24, 2 at 3.26 and 2 at 3.28 Å) [TlSe₆ octahedron, angles 79 to 101°]", "Pa": "6 Se (4 at 2.87 and 2 at 2.88 Å) [PaSe₆ octahedron, angles 87 to 93°]", "Sb": "6 Se (4 at 2.87 and 2 at 2.90 Å) [SbSe₆ octahedron, angles 86 to 93°]", "Se1": "1 Pa at 2.88 Å, 2 Sb at 2.90 Å and 2 Tl at 3.24 Å", "Se2": "2 Sb at 2.87 Å, 1 Pa at 2.87 Å and 2 Tl at 3.26 and 3.28 Å"}, "lowest_mixture_of_other_formulas": [{"formula": "TlSbSe2", "space_group": "P2_1/m", "share_of_atoms": 0.545, "formation_energy_eV_per_atom": -0.389, "structure_is_from": "the Materials Project"}, {"formula": "TlPa2Se5", "space_group": "I4/mcm", "share_of_atoms": 0.364, "formation_energy_eV_per_atom": -1.406, "structure_is_from": "Alexandria"}, {"formula": "Sb2Se3", "space_group": "Pnma", "share_of_atoms": 0.076, "formation_energy_eV_per_atom": -0.289, "structure_is_from": "the Materials Project"}, {"formula": "Sb", "share_of_atoms": 0.015}], "energy_above_that_mixture_meV_per_atom": 45}, "structure": {"cell": {"a": 7.169, "b": 12.55, "c": 7.958, "beta": 107.79}, "sites": [["Tl", "4g", 0, 0.1649, 0], ["Pa", "2c", 0, 0, 0.5], ["Sb", "4h", 0, 0.3317, 0.5], ["Se", "4i", 0.2634, 0, 0.2899], ["Se", "8j", 0.236, 0.166, 0.7084]], "relaxed_in": "r²SCAN+rVV10", "before_relaxation": {"source": "a calculated one from the Alexandria database", "space_group": "C2/m", "cell": {"a": 7.289, "b": 12.633, "c": 8.11, "beta": 107.67}, "sites": [["Tl", "4g", 0, 0.1661, 0], ["Pa", "2c", 0, 0, 0.5], ["Sb", "4h", 0, 0.3314, 0.5], ["Se", "4i", 0.2557, 0, 0.2946], ["Se", "8j", 0.2304, 0.1645, 0.7021]]}}, "notes_on_the_results": {"notes": ["Through its 6 Se, Tl shares edges with 3 Tl, 2 Pa and 4 Sb, and corners with 2 Pa and 4 Sb. Through its 6 Se, Pa shares edges with 4 Tl and 6 Sb, and corners with 4 Tl. Through its 6 Se, Sb shares edges with 4 Tl, 3 Pa and 3 Sb, and corners with 4 Tl.", "The formation energy is relative to hcp Tl, tetragonal Pa, rhombohedral Sb and trigonal Se."]}, "run_times": {"relaxation_and_ground_state": ["The learned potential PET-MAD, first guess at the structure, which DFT may not use (11 atoms): 10 s on 4 vCPUs (AMD EPYC).", "r²SCAN+rVV10 single point, 5 runs (11 atoms): from 16 s (36 k-points, light settings) to 44 s (40 k-points, spin-polarised, light settings) on 4 vCPUs (Intel Xeon), summing to 2.5 min.", "r²SCAN+rVV10 single point, 6 runs (spin-polarised): from 15 s (22 atoms, 18 k-points, light settings) to 49 s (11 atoms, 192 k-points) on 16 vCPUs (Intel Xeon), summing to 2.5 min.", "r²SCAN+rVV10 relaxation, 4 runs (spin-polarised): from 31 s (11 atoms, 108 k-points, 2 steps) to 2.3 min (22 atoms, 32 k-points, 7 steps) on 16 vCPUs (Intel Xeon), summing to 5.5 min.", "r²SCAN+rVV10 single point with band energies, 3 runs (22 atoms, spin-polarised): from 55 s (18 k-points, bands at 12 k-points) to 5.7 min (60 k-points, bands at 129 k-points) on 16 vCPUs (Intel Xeon), summing to 10 min.", "r²SCAN+rVV10+SOC single point with band energies (22 atoms, 18 k-points, bands at 12 k-points): 3.5 min on 16 vCPUs (Intel Xeon).", "Together these used 6.0 vCPU-hours."]}}